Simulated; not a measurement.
{"formula": "Cd(H2PO3)2·H2O", "space_group": "P-1", "property": "large polarons", "method": {"name": "r²SCAN+rVV10, by Fröhlich's model and Feynman's solution of it, from the band masses, the Born charges and the vibrations at Γ, with the response to a field in r²SCAN", "program": "dft", "known_error": "In our tests on six simple semiconductors and halides, the electrons' coupling lay within 20% of the value that follows from measurements in five (listed by Devreese, arXiv:cond-mat/0004497) and was half of it in CuCl (whose measured phonon we took from memory), and holes, edges of d or f bands and compounds of Pb, Bi or Po weren't tested."}, "notes": ["Masses are in electron masses, at the polar phonons' energy from each band edge, and α is the Fröhlich coupling. The model leaves out short-range forces, which can trap a carrier whatever its α.", "Here k is in the reciprocal vectors of the cell that is given.", "The remaining notes are on the crystal's structure and ground state.", "The gap in r²SCAN+rVV10 is typically 20 to 30% too narrow, by our tests."], "values": {"electron_frohlich_coupling": 4.63, "electron_polaron_binding_meV": 280, "electron_polaron_mass_m_e": 5.2, "hole_frohlich_coupling": 7.16, "hole_polaron_binding_meV": null, "hole_polaron_mass_m_e": null, "mean_longitudinal_polar_phonon_meV": 57}, "structure": {"cell": {"a": 6.739, "b": 7.369, "c": 7.902, "alpha": 113.59, "beta": 111, "gamma": 94.9}, "sites": [["Cd", "2i", 0.0706, 0.2651, 0.3712], ["H", "2i", 0.1368, 0.8435, 0.0646], ["H", "2i", 0.1357, 0.4377, 0.9404], ["H", "2i", 0.31, 0.7698, 0.9758], ["H", "2i", 0.3714, 0.9501, 0.5994], ["H", "2i", 0.3944, 0.2551, 0.1264], ["H", "2i", 0.4841, 0.3104, 0.6987], ["P", "2i", 0.188, 0.2582, 0.8401], ["P", "2i", 0.3888, 0.7477, 0.5311], ["O", "2i", -0.0018, 0.0799, 0.7678], ["O", "2i", 0.1577, 0.7758, 0.9397], ["O", "2i", 0.1908, 0.6217, 0.5213], ["O", "2i", 0.2508, 0.2716, 0.6788], ["O", "2i", 0.3686, 0.6744, 0.3094], ["O", "2i", 0.3888, 0.2529, 0.3262], ["O", "2i", 0.4083, 0.2571, 0.0043]], "relaxed_in": "r²SCAN+rVV10", "starting_structure": "a measured one from the Crystallography Open Database"}, "ground_state": {"method": "r²SCAN+rVV10", "program": "dft", "energy_above_hull_meV_per_atom": 9, "magnetic_order": "none"}, "notes_on_the_results": {"notes": ["ε∞ is 2.59 and ε₀ is 6.01, and 1/ε∞ − 1/ε₀, as a mean over directions, is 0.218. The longitudinal polar modes that screen most lie between 17 and 163 meV. One mean stands for them only roughly.", "Electrons, at a point near k = (0.05, −0.27, 0.14): the conductivity mass is 1.5, and α uses ⟨√m⟩² = 1.5. Summed over the polar modes, α is 4.63, and with a mean phonon of 57 meV the length √(ħ/2mω) is 6.8 Å. The polaron is bound by 280 meV, and its mass is 5.2. By direction and band, the masses run from about 0.83 to 3.4 or more, so one mass stands for them only roughly.", "Holes, at a point near k = (0.31, −0.2, 0.1): the conductivity mass is 3.9, and α uses ⟨√m⟩² = 3.6. Summed over the polar modes, α is 7.16, and with a mean phonon of 58 meV the length √(ħ/2mω) is 4.3 Å. The polaron is bound by 484 meV, and its mass is 84. With the band's anisotropy, the coupling adds to the polaron's mass, to first order, as α = 8.18 would in a round band. By direction and band, the masses run from about 2.1 to 9.5 or more, so one mass stands for them only roughly. The polaron's binding and mass count as no value, since so strongly coupled a carrier may well trap itself and hop, which a large polaron's model doesn't describe.", "Each band within 0.12 eV of an edge is calculated out to 0.4 Å⁻¹ from it, and interpolated smoothly between the calculated directions. The conductivity mass is from the carriers' mean squared speed in those bands, by Boltzmann's weights. Their kT is set to two fifths of the phonons' energy, so that a parabolic band's current would be carried at that energy.", "For the coupling and the range of masses, a band is taken as a parabola in each direction, which understates α and the polaron's mass where it flattens further out. Where it doesn't reach the phonons' energy, the parabola is fitted where it comes nearest to that, and is rough. In the coupling, a split-off band counts by its Boltzmann factor at 300 K, or is left out if it's over 0.04 eV away and flat in some direction. A polaron's mass is the conductivity mass times the factor that Feynman's whole solution gives for the ellipsoid that best fits its band."]}, "run_times": {"this_property": ["r²SCAN+rVV10 finite-difference Γ-point phonons with their ground state (32 atoms, 36 k-points): 12 min on 16 vCPUs (AMD EPYC).", "r²SCAN DFPT permittivity and Born charges with their ground state (32 atoms, 36 k-points, further k-points of its own for the field's response): 30 s on 16 vCPUs (Intel Xeon).", "r²SCAN+rVV10 single point with band energies, 4 runs (32 atoms, 36 k-points): from 10 s (bands at 1 k-point) to 54 s (bands at 393 k-points) on 16 vCPUs (Intel Xeon), summing to 2.1 min.", "Together these used 4.0 vCPU-hours."]}}